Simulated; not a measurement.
{"formula": "Y2PdCu3", "space_group": "Fmmm", "property": "electric field gradients and quadrupole couplings", "method": {"name": "r²SCAN", "program": "our DFT code", "known_error": "In our tests on 74 crystals, 83 quadrupole couplings of various elements lay typically 10% from the measured ones, and within 25% four times in five, though small ones can be far off."}, "notes": ["The gradients are for atoms at rest. Vzz is the tensor's principal value of largest size. A coupling is the size of eQVzz/h, for the isotope's tabulated quadrupole moment Q (Stone, IAEA, INDC(NDS)-0833, 2021). A site's number counts its element's sites in the structure's order.", "The gradient at Pd is what is left of large parts that cancel. In our repeats of gradients over 0.3 × 10²¹ V/m² that passed our other checks, our DFT code's and VASP's sizes differed by over a quarter at 3 of 36 sites of Pd and 12 of 55 of Pt."], "caution": "Some of these results are doubtful; see the notes after them.", "structure": {"cell": {"a": 7.17, "b": 8.552, "c": 14.631}, "sites": [["Y", "8f", 0.25, 0.25, 0.25], ["Y", "8g", 0.2485, 0, 0], ["Pd", "8i", 0, 0, 0.1661], ["Cu", "8i", 0, 0, 0.3376], ["Cu", "16m", 0, 0.2434, 0.4184]], "relaxed_in": "r²SCAN", "starting_structure": "a calculated one from the Alexandria database"}, "values": {"sites": {"Y1": {"Vzz_1e21_V_per_m2": -2.15, "asymmetry": 0.81}, "Y2": {"Vzz_1e21_V_per_m2": -2.57, "asymmetry": 0.75}, "Pd": {"Vzz_1e21_V_per_m2": 8.77, "asymmetry": 0.33, "isotope": "105Pd", "quadrupole_coupling_size_MHz": 140, "highest_NQR_line_MHz": 41.2}, "Cu1": {"Vzz_1e21_V_per_m2": 5.54, "asymmetry": 0.01, "Vzz_axis": "along a", "isotope": "63Cu", "quadrupole_coupling_size_MHz": 29.5, "highest_NQR_line_MHz": 14.7}, "Cu2": {"Vzz_1e21_V_per_m2": 5.62, "asymmetry": 0.21, "Vzz_axis": "along a", "isotope": "63Cu", "quadrupole_coupling_size_MHz": 29.9, "highest_NQR_line_MHz": 15.1}}}, "ground_state": {"method": "r²SCAN", "program": "our DFT code", "energy_above_hull_meV_per_atom": 46, "magnetic_order": "none"}, "notes_on_the_results": {"notes": ["By Löwdin's projections, Cu1's d orbitals hold 9.75 electrons, and dxy + dx²−y² − (dxz + dyz)/2 − dz² is −0.02, with z along the axis of Vzz; Cu2's d orbitals hold 9.75 electrons, and dxy + dx²−y² − (dxz + dyz)/2 − dz² is −0.02, with z along the axis of Vzz. These counts move charge from anions to cations, so they compare only between sites with like neighbours, and to about 0.03 electron. A positive imbalance makes Vzz more positive, but uneven p orbitals, which aren't counted, often outweigh it.", "At Y1, Y2 and Pd, a coarser mesh of k-points may change the gradient by up to a quarter, or by 0.04 × 10²¹ V/m² where it is small.", "Where the asymmetry is near 1, Vzz's sign and axis say little."]}, "run_times": {"this_property": ["Our DFT code, r²SCAN single point with electric field gradients (12 atoms, 972 k-points): 34 s on 16 vCPUs (Intel Xeon).", "Our DFT code, r²SCAN single point with electric field gradients (12 atoms, 384 k-points): 66 s on 4 vCPUs (Intel Xeon).", "Our DFT code, r²SCAN single point (12 atoms, 384 k-points): 95 s on 4 vCPUs (Intel Xeon).", "Together these used 20 vCPU-minutes."]}}